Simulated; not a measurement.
{"formula": "Sc5PdPt2", "space_group": "Pbam", "property": "orbital make-up of the electronic states", "method": {"name": "r²SCAN, with Löwdin's projections of the states", "program": "our DFT code", "known_error": "In our tests on 61 crystals, our DFT code and VASP agreed within 0.05 eV on a centre and 1 point on a share nine times in ten, but another choice of orbitals often changes a share by 10 to 60% of itself, and typically moves a centre by 0.1 eV, or by 0.3 for an early metal's d and 0.7 for a metal's p."}, "notes": ["Our DFT code projects the states on free atoms' orbitals, made orthogonal by Löwdin's method, and our own script averages over energy, so counts and shares are approximate.", "A shell's centre is the mean energy of the middle 80% of its filled states, over all its element's atoms, and its marks are the means around their 10% and 90% points. Its count includes its share of the bonds, so a formally empty shell has one too.", "Energies are from the Fermi level, and states are counted down to −12 eV, or −17 for Sc 3d. A shell may have gaps between its marks, so its centre is a mean and needn't be a level. Weight in a distant band can pull a mark far out, and the centre too.", "Densities of states are of both spins, and are converged to about 5%, except beside narrow peaks and in dips. Those at the Fermi level are averaged over about 0.1 eV, so beside a steep edge they take in its tail.", "The rest of the states lies in shells that aren't named, such as most elements' outer s, or in no orbital, as between the atoms. Most metals' empty p shells aren't projected on, so their neighbours' counts and shares take in part of that weight.", "The d shell of Sc is wide enough to take in part of the neighbours' states, so its weight in the filled states and at the Fermi level can be too high.", "These states are calculated without spin–orbit coupling, which would split Pt 5d."], "structure": {"cell": {"a": 6.274, "b": 10.996, "c": 4.557}, "sites": [["Sc", "2a", 0, 0, 0], ["Sc", "4g", 0.1595, 0.2821, 0], ["Sc", "4h", 0.1815, 0.6013, 0.5], ["Pd", "2c", 0, 0.5, 0], ["Pt", "4h", 0.0894, 0.8502, 0.5]], "relaxed_in": "r²SCAN", "starting_structure": "a calculated one from the Alexandria database"}, "values": {"filled_shells": {"Sc 3d": {"electrons_per_atom": 1.8, "centre_eV": -2.1, "lower_mark_eV": -4.4, "upper_mark_eV": -0.2}, "Pd 4d": {"electrons_per_atom": 9.3, "centre_eV": -4.07, "lower_mark_eV": -4.6, "upper_mark_eV": -3.3}, "Pt 5d": {"electrons_per_atom": 9.0, "centre_eV": -3.69, "lower_mark_eV": -4.4, "upper_mark_eV": -2.8}}, "states_at_the_fermi_level_per_eV_per_atom": 0.66, "mean_states_per_eV_per_atom_in_ranges_from_the_fermi_level": {"−1.5 to 0 eV": 0.57, "−0.3 to 0 eV": 0.71, "0 to 0.3 eV": 0.72, "0 to 1.5 eV": 1.17}, "shares_at_the_fermi_level_percent": {"Sc 3d": 64, "Pt 5d": 5, "Pd 4d": 2, "the rest": 28}, "states_at_the_fermi_level_per_eV_per_atom_of_its_element": {"Sc 3d": 0.68, "Pd 4d": 0.1, "Pt 5d": 0.15}}, "ground_state": {"method": "r²SCAN", "program": "our DFT code", "energy_above_hull_meV_per_atom": 79, "magnetic_order": "none"}, "notes_on_the_results": {"notes": ["Within 1.5 eV of the Fermi level the density of states, per eV and atom and averaged over about 0.1 eV, is highest (1.80) at +1.00 eV. Within 1.5 eV of the Fermi level it is lowest (0.33) at −1.40 eV."]}, "run_times": {"this_property": ["Our DFT code, r²SCAN single point with density of states (16 atoms, 192 k-points, 990-point k-mesh for the density of states): 86 s on 16 vCPUs (Intel Xeon)."]}}